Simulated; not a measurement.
{"subject": "A step of wet etching: the Ge–Si bond of Ge(SiH₃)₂(OH)–SiH₃, attacked in water by water, with 3 further water molecules", "context": "The cluster is a free molecule that stands for one site of SiGe, with no lattice to hold it. The etchant is met in rinses and every aqueous bath. Clusters and etchants are crossed systematically, so this needn't be a workable etch, and one step's rate isn't a film's etch rate.", "cluster_smiles": "[OH][Ge:1]([SiH3])([SiH3])[SiH3:2]", "etchant_smiles": "[OH2:3]", "numbered_atoms": "1 is the centre, 2 leaves it, and 3 or an atom like it attacks. Protons on N, O, S and halogens are free to move, so the names are of the starting forms.", "total_charge": 0, "method": {"search": "A learned potential (OrbMol-v2), with a correction for the solvent that we fitted to DFT, searched at random for the complexes, intermediates and saddles, with protons passing directly or by way of the other molecules. It kept only paths on which the named etchant breaks the named bond, though a water may bind the centre too, and which leave the cluster's other bonds whole. So an attack by another of the molecules, on another bond or on a capping group may be faster. Most of that search ran on a quicker network that we taught to copy the potential, which then refined the lowest. All structures are closed shells, so no path by way of radicals, or of the solid's own electrons and holes, was searched.", "structures_and_vibrations": "B3LYP-D4 in PySCF, in a C-PCM continuum of water with SMD's radii (but at least 2 Å for metals), then converged the lowest candidates, followed each saddle downhill to both its ends by relaxations in short steps, and gave the vibrations, by differences of its forces. Its basis is def2-SVP on H to F, and def2-TZVP on heavier atoms without the main groups' f functions, with diffuse functions on N, chalcogens and halogens. Every structure, vibration and energy here is from DFT or beyond. ", "energies": "Final energies are single points by PySCF, in the def2-TZVPD basis with density fitting, in SMD's continuum of water at 25 °C, with SMD18's radii for Br and I and at least 2 Å for each metal. Elements past Kr have def2's scalar-relativistic core potentials, and there is no other relativity, no spin–orbit coupling and no counterpoise correction. The second continuum is C-PCM, with 1.2 times the van der Waals radii (1.32 Å for H, and at least 2.4 Å for metals) and no surface tensions. The values in a vacuum are on the same structures. There most ions with two or more negative charges don't bind their last electrons, which only the basis holds in. CCSD(T) is a composite estimate of its basis limit in a vacuum, with ωB97M-V's solvation energy added: Hartree–Fock in quadruple zeta, MP2's correlation extrapolated from triple and quadruple zeta (both by PySCF), and Psi4's DLPNO-CCSD(T) less its local MP2 in triple zeta, with its normal cut-offs, but for a tight one on pairs and looser ones on triples. The bases are jun-cc-pV(n+d)Z for H, B to F and Al to Cl, cc-pwCVnZ for the d block, and aug-cc-pwCVnZ less its highest diffuse shell for the heavier p block, with core potentials from Cu on. The d block's outer cores and the heavier p block's d shells are correlated, and other cores are frozen. On 14 small reactions of ours, the local approximation was 0.014 eV (0.6% of their mean size) from canonical CCSD(T) on average, and at most 0.04 eV (3%), and bound every complex a little too weakly.", "charges_and_bond_orders": "Charges, Wiberg's bond orders (both in intrinsic atomic orbitals) and frontier levels are ωB97M-V's in SMD. Atoms are numbered by their lines in that point's own structure, and angles are in degrees.", "free_energies": "A free energy adds to each method's energy the zero-point and thermal terms of a rigid rotor and harmonic oscillator, with Grimme's free-rotor entropy for soft modes, at 1 mol/L. Each state is the lowest arrangement that was found for it, with no symmetry number or entropy of conformers, so values are for one bond. Changes of conformer and of hydrogen bonds, the moves of protons away from an intermediate's centre or within the reactants' and products' complexes, and a metal's uptake of water are all taken to be fast.", "barriers_and_rates": "The barrier is the largest rise in free energy along the path, from the separate reactants, their complex, or any intermediate that is reached before that rise's top. B3LYP-D4, with estimated thermal terms, judges which minima off the path are so reached. But where such a minimum seemed deep enough to raise the barrier, and its way in lay within about 30 kJ/mol of that top, ωB97M-V at 25 °C settles it for all methods. Every method's barrier is along the path that is lowest by ωB97M-V, which needn't be its own lowest. Rates are Eyring's, with no tunnelling or recrossing. The continuum is that of pure water at 25 °C at every temperature, which is a rough stand-in for a hot or concentrated bath, and its own entropy is counted in the energy. Bringing molecules together costs a gas's entropy here, so a barrier from the separate reactants probably grows too fast with temperature, by roughly 15 kJ/mol in 100 K, and these rates give no reliable activation energy."}, "known_errors": "These calculations missed their check against measurements, in every method. On 31 measured rates of molecules in water, ωB97M-V's barriers are 13 kJ/mol (17%) off on average, which is over a hundredfold in rate. It orders 49 of 53 clearly different pairs of molecules' rates rightly, but its differences are about as far off as the measured ones are large. Against 19 etch rates of Si, Ge and their compounds, each taken as one site's barrier, it's 27 kJ/mol (30%) off, and orders only 16 of 21 clear pairs rightly, so it doesn't predict selectivities. Its 22 activation energies are 30 kJ/mol (51%) too low on average. No molecule tested an oxidation, fluoride's attack on Si, or any bond of Si or Ge but Si–O, and nothing tested HfO₂, ZrO₂, a low-k film or any III–V compound but AlN. For bonds of Ge, ωB97M-V rightly makes SiGe slower than Si in TMAH, but with a barrier 40 kJ/mol (46%) too high. That of Ge in H₂O₂ is 57 (83%) too high, which wrongly makes it slower than Si there, though it really etches far faster. In our own tests, three new searches in place of the one, with an earlier and less thorough way of following them up, moved 102 barriers by 4 kJ/mol (6%) on average, 13 of them by over 10, and by at most 26. Converging and vibrating the structures again in a triple-zeta basis on every atom moved 21 smaller cases' barriers by 1.2 kJ/mol (1.4%) on average, and by at most 4. The forces leave out the grid's response. Adding it, on a finer grid, moved 34 structures' free energies by 0.3 kJ/mol on average (0.4% of a typical barrier), and by at most 3.", "separate_reactants": {"about": "The zero of every level is the cluster alone at 1 mol/L, and the etchant together with its waters at 13.8 mol/L, which is pure water's 55.3 shared among such clusters, each in the continuum.", "cluster": {"centre": "Ge2", "centre's_charge": 0.33, "centre's_neighbours": [{"atoms": "Ge2–Si5", "group": "SiH₃, which leaves", "length_ang": 2.404, "bond_order": 0.96, "charge": 0.42}, {"atoms": "Ge2–O1", "group": "OH", "length_ang": 1.852, "bond_order": 0.73, "charge": -0.89, "hydrogen_bonds_accepted": 0, "angle_from_the_leaving_atom": 107}, {"atoms": "Ge2–Si3", "group": "SiH₃", "length_ang": 2.396, "bond_order": 0.97, "charge": 0.44, "angle_from_the_leaving_atom": 113}, {"atoms": "Ge2–Si4", "group": "SiH₃", "length_ang": 2.404, "bond_order": 0.96, "charge": 0.42, "angle_from_the_leaving_atom": 113}], "highest_filled_eV": -9.252, "lowest_empty_eV": 0.746}, "etchant_with_its_waters": {"molecules": "4 H₂O", "highest_filled_eV": -11.552}}, "mechanism": "direct: no adduct of the new group was found to lie on the path", "lowest_path_found": [{"point": "the reactants' complex", "molecules": "GeSi₃H₁₀O + 4 H₂O", "free_energy_at_25_C_kJ_per_mol": {"ωB97M-V": 12.7, "PBE0-D3(BJ)": 7.6, "r²SCAN-D4": 8.9, "LC-ωPBE-D3(BJ)": 10.7, "ωB97M-V in C-PCM": 14.0}, "energy_without_thermal_terms_by_ωB97M-V_kJ_per_mol": -33.6, "centre": "Ge2", "centre's_charge": 0.31, "centre's_neighbours": [{"atoms": "Ge2–Si5", "group": "SiH₃, which leaves", "length_ang": 2.405, "bond_order": 0.96, "charge": 0.41}, {"atoms": "Ge2–O1", "group": "OH", "length_ang": 1.85, "bond_order": 0.73, "charge": -0.85, "hydrogen_bonds_accepted": 1, "angle_from_the_leaving_atom": 108}, {"atoms": "Ge2–Si3", "group": "SiH₃", "length_ang": 2.397, "bond_order": 0.97, "charge": 0.44, "angle_from_the_leaving_atom": 113}, {"atoms": "Ge2–Si4", "group": "SiH₃", "length_ang": 2.402, "bond_order": 0.96, "charge": 0.43, "angle_from_the_leaving_atom": 112}]}, {"point": "saddle 1", "what": "Between the two ends of its descents, Ge2–O9 forms, Ge2–Si5 breaks and H26 moves from O9 to Si5.", "unstable_mode_per_cm": "47i", "that_mode_mostly_changes": ["Ge2–Si5", "Si5–H26"], "free_energy_at_25_C_kJ_per_mol": {"ωB97M-V": 164.1, "PBE0-D3(BJ)": 159.8, "r²SCAN-D4": 158.4, "LC-ωPBE-D3(BJ)": 174.6, "ωB97M-V in C-PCM": 170.7}, "energy_without_thermal_terms_by_ωB97M-V_kJ_per_mol": 121.0, "centre": "Ge2", "centre's_charge": 0.78, "centre's_neighbours": [{"atoms": "Ge2–Si5", "group": "SiH₃, which leaves", "length_ang": 3.547, "bond_order": 0.12, "charge": -0.23}, {"atoms": "Ge2–O1", "group": "OH", "length_ang": 1.831, "bond_order": 0.75, "charge": -0.83, "hydrogen_bonds_accepted": 1, "angle_from_the_leaving_atom": 159}, {"atoms": "Ge2–Si3", "group": "SiH₃", "length_ang": 2.4, "bond_order": 0.95, "charge": 0.44, "angle_from_the_leaving_atom": 76}, {"atoms": "Ge2–Si4", "group": "SiH₃", "length_ang": 2.403, "bond_order": 0.94, "charge": 0.46, "angle_from_the_leaving_atom": 82}, {"atoms": "Ge2–O9", "group": "OH₂", "length_ang": 1.934, "bond_order": 0.54, "charge": -0.7, "hydrogen_bonds_accepted": 0, "angle_from_the_leaving_atom": 65}], "other_changing_bonds": [{"atoms": "Si5–H26", "length_ang": 2.278, "bond_order": 0.17}]}, {"point": "the products' complex", "molecules": "GeSi₂H₈O₂ + SiH₄ + 3 H₂O", "free_energy_at_25_C_kJ_per_mol": {"ωB97M-V": 1.4, "PBE0-D3(BJ)": 16.7, "r²SCAN-D4": 7.0, "LC-ωPBE-D3(BJ)": 7.3, "ωB97M-V in C-PCM": 2.4}, "energy_without_thermal_terms_by_ωB97M-V_kJ_per_mol": -35.6, "centre": "Ge2", "centre's_charge": 0.84, "centre's_neighbours": [{"atoms": "Ge2–Si5", "group": "SiH₄, which leaves", "length_ang": 4.164, "bond_order": 0, "charge": 0.57}, {"atoms": "Ge2–O1", "group": "OH", "length_ang": 1.841, "bond_order": 0.7, "charge": -0.82, "hydrogen_bonds_accepted": 1}, {"atoms": "Ge2–Si3", "group": "SiH₃", "length_ang": 2.403, "bond_order": 0.95, "charge": 0.43}, {"atoms": "Ge2–Si4", "group": "SiH₃", "length_ang": 2.407, "bond_order": 0.94, "charge": 0.4}, {"atoms": "Ge2–O6", "group": "OH", "length_ang": 1.814, "bond_order": 0.79, "charge": -0.9, "hydrogen_bonds_accepted": 0}]}], "barrier": {"at_25_C_kJ_per_mol": {"ωB97M-V": 164.1, "PBE0-D3(BJ)": 159.8, "r²SCAN-D4": 158.4, "LC-ωPBE-D3(BJ)": 174.6, "ωB97M-V in C-PCM": 170.7}, "range_over_the_methods_kJ_per_mol": 16.2, "that_range_as_percent_of_ωB97M-V's_barrier": 10, "by_ωB97M-V_it_runs": "from the separate reactants to saddle 1", "its_parts_by_ωB97M-V_kJ_per_mol": {"energy_in_a_vacuum": 132.9, "the_continuum": -11.9, "zero_point_energy": -2.5, "thermal_enthalpy": -0.7, "minus_T_times_entropy": 46.2}, "the_same_rise_by_the_structures'_B3LYP-D4_kJ_per_mol": 170.9}, "rates": [{"celsius": 25, "barrier_by_ωB97M-V_kJ_per_mol": 164.1, "log10_of_the_rate_per_second_in_pure_water": {"ωB97M-V": -15.9, "PBE0-D3(BJ)": -15.2, "r²SCAN-D4": -15.0, "LC-ωPBE-D3(BJ)": -17.8, "ωB97M-V in C-PCM": -17.1}}, {"celsius": 80, "barrier_by_ωB97M-V_kJ_per_mol": 173.0, "log10_of_the_rate_per_second_in_pure_water": {"ωB97M-V": -12.7, "PBE0-D3(BJ)": -12.1, "r²SCAN-D4": -11.9, "LC-ωPBE-D3(BJ)": -14.3, "ωB97M-V in C-PCM": -13.7}}, {"celsius": 160, "barrier_by_ωB97M-V_kJ_per_mol": 185.9, "log10_of_the_rate_per_second_in_pure_water": {"ωB97M-V": -9.5, "PBE0-D3(BJ)": -9.0, "r²SCAN-D4": -8.8, "LC-ωPBE-D3(BJ)": -10.7, "ωB97M-V in C-PCM": -10.3}}], "another_path": {"mechanism": "direct: no adduct of the new group was found to lie on the path", "points": ["the reactants' complex", {"point": "saddle 2", "what": "Between the two ends of its descents, Ge2–O9 forms and Ge2–Si5 breaks.", "unstable_mode_per_cm": "94i", "that_mode_mostly_changes": ["Ge2–Si5"], "free_energy_at_25_C_kJ_per_mol": {"ωB97M-V": 166.1, "PBE0-D3(BJ)": 160.7, "r²SCAN-D4": 160.0, "LC-ωPBE-D3(BJ)": 176.7, "ωB97M-V in C-PCM": 173.5}, "energy_without_thermal_terms_by_ωB97M-V_kJ_per_mol": 117.6, "centre": "Ge2", "centre's_charge": 0.75, "centre's_neighbours": [{"atoms": "Ge2–Si5", "group": "SiH₃, which leaves", "length_ang": 3.382, "bond_order": 0.2, "charge": -0.25}, {"atoms": "Ge2–O1", "group": "OH", "length_ang": 1.866, "bond_order": 0.67, "charge": -0.85, "hydrogen_bonds_accepted": 1, "angle_from_the_leaving_atom": 172}, {"atoms": "Ge2–Si3", "group": "SiH₃", "length_ang": 2.392, "bond_order": 0.95, "charge": 0.45, "angle_from_the_leaving_atom": 73}, {"atoms": "Ge2–Si4", "group": "SiH₃", "length_ang": 2.392, "bond_order": 0.95, "charge": 0.46, "angle_from_the_leaving_atom": 75}, {"atoms": "Ge2–O9", "group": "OH₂", "length_ang": 1.93, "bond_order": 0.56, "charge": -0.69, "hydrogen_bonds_accepted": 0, "angle_from_the_leaving_atom": 93}]}, {"point": "intermediate 1", "what": "an intermediate with the bond broken and a new group on the centre", "molecules": "GeSi₂H₉O₂⁺ + SiH₃⁻ + 3 H₂O", "free_energy_at_25_C_kJ_per_mol": {"ωB97M-V": 160.5, "PBE0-D3(BJ)": 154.9, "r²SCAN-D4": 151.4, "LC-ωPBE-D3(BJ)": 171.0, "ωB97M-V in C-PCM": 170.4}, "energy_without_thermal_terms_by_ωB97M-V_kJ_per_mol": 116.5, "centre": "Ge2", "centre's_charge": 0.79, "centre's_neighbours": [{"atoms": "Ge2–Si5", "group": "SiH₃, which leaves", "length_ang": 4.219, "bond_order": 0, "charge": -0.27}, {"atoms": "Ge2–O1", "group": "OH", "length_ang": 1.81, "bond_order": 0.8, "charge": -0.83, "hydrogen_bonds_accepted": 1, "angle_from_the_leaving_atom": 49}, {"atoms": "Ge2–Si3", "group": "SiH₃", "length_ang": 2.411, "bond_order": 0.94, "charge": 0.45, "angle_from_the_leaving_atom": 66}, {"atoms": "Ge2–Si4", "group": "SiH₃", "length_ang": 2.402, "bond_order": 0.95, "charge": 0.47, "angle_from_the_leaving_atom": 152}, {"atoms": "Ge2–O8", "group": "OH₂", "length_ang": 1.929, "bond_order": 0.57, "charge": -0.69, "hydrogen_bonds_accepted": 0, "angle_from_the_leaving_atom": 95}]}, {"point": "saddle 3", "what": "Between the two ends of its descents, H23 moves from O7 to Si5 and H24 moves from O8 to O7.", "unstable_mode_per_cm": "713i", "that_mode_mostly_changes": ["O7–H24", "O8–H24"], "free_energy_at_25_C_kJ_per_mol": {"ωB97M-V": 158.9, "PBE0-D3(BJ)": 151.1, "r²SCAN-D4": 146.3, "LC-ωPBE-D3(BJ)": 166.3, "ωB97M-V in C-PCM": 165.9}, "energy_without_thermal_terms_by_ωB97M-V_kJ_per_mol": 124.8, "note": "By ωB97M-V, with the thermal terms, it lies under a neighbouring minimum, and so is no barrier from that side.", "centre": "Ge2", "centre's_charge": 0.81, "centre's_neighbours": [{"atoms": "Ge2–Si5", "group": "SiH₃, which leaves", "length_ang": 4.267, "bond_order": 0, "charge": -0.21}, {"atoms": "Ge2–O1", "group": "OH", "length_ang": 1.825, "bond_order": 0.76, "charge": -0.82, "hydrogen_bonds_accepted": 1, "angle_from_the_leaving_atom": 58}, {"atoms": "Ge2–Si3", "group": "SiH₃", "length_ang": 2.413, "bond_order": 0.94, "charge": 0.44, "angle_from_the_leaving_atom": 67}, {"atoms": "Ge2–Si4", "group": "SiH₃", "length_ang": 2.402, "bond_order": 0.95, "charge": 0.46, "angle_from_the_leaving_atom": 162}, {"atoms": "Ge2–O8", "group": "OH₂", "length_ang": 1.871, "bond_order": 0.66, "charge": -0.75, "hydrogen_bonds_accepted": 0, "angle_from_the_leaving_atom": 81}], "other_changing_bonds": [{"atoms": "Si5–H23", "length_ang": 2.132, "bond_order": 0.29}, {"atoms": "O7–H23", "length_ang": 1.062, "bond_order": 0.6}, {"atoms": "O7–H24", "length_ang": 1.212, "bond_order": 0.41}, {"atoms": "O8–H24", "length_ang": 1.202, "bond_order": 0.42}]}, "the products' complex"], "barrier_at_25_C_kJ_per_mol": {"ωB97M-V": 166.1, "PBE0-D3(BJ)": 160.7, "r²SCAN-D4": 160.0, "LC-ωPBE-D3(BJ)": 176.7, "ωB97M-V in C-PCM": 173.5}}, "net_reaction": {"about": "That bond's reaction with the neutral reagent, between separate molecules in the continuum with no explicit water, each at 1 mol/L but for water, which is pure. Against eight measured equilibria, ωB97M-V's net reactions are 28 kJ/mol (109%) too favourable for the four in which HF replaces a borate's OH, and 6 (47%) off on average for the rest.", "smiles": "O + [OH][Ge]([SiH3])([SiH3])[SiH3] >> [OH][Ge]([OH])([SiH3])[SiH3] + [SiH4]", "free_energy_at_25_C_kJ_per_mol": {"ωB97M-V": -26.0, "PBE0-D3(BJ)": -9.1, "r²SCAN-D4": -21.6, "LC-ωPBE-D3(BJ)": -15.9, "CCSD(T)": -18.8, "ωB97M-V in C-PCM": -27.4}, "energy_without_thermal_terms_by_ωB97M-V_kJ_per_mol": -8.1}, "other_saddles_or_held_points": {"about": "These are the structures' own B3LYP-D4 energies, with no thermal terms, above the reactants' complex. None is on the paths above.", "list": [{"between": ["the reactants' complex", "a side reaction's product"], "is_a_saddle": true, "energy_kJ_per_mol": 122.3, "changing_bonds_ang": ["O–Ge 1.96", "O–H 1.03", "Ge–O 2.34", "O–H 1.53", "O–H 1.51", "O–H 1.04"]}, {"between": ["the products' complex", "an intermediate with the bond broken and a new group on the centre"], "is_a_saddle": true, "energy_kJ_per_mol": 160.2, "changing_bonds_ang": ["Si–H 2.10", "O–H 1.21", "O–H 1.06", "O–H 1.21"]}, {"between": ["the reactants' complex", "an intermediate with the bond broken and a new group on the centre"], "is_a_saddle": false, "energy_kJ_per_mol": 169.2, "changing_bonds_ang": ["Ge–Si 3.91"]}]}, "starts_in_the_search": 8628, "series": ["Ge–SiH₃, with OH or SiH₃ on the centre, in which what changes is the number of SiH₃ groups on the centre", "Ge(OH)–SiH₃, with SiH₃ or GeH₃ on the centre, in which what changes is the number of GeH₃ groups on the centre", "M(OH) with three M′H₃ groups, one of which leaves, in which what changes is the elements M and M′", "Ge(SiH₃)₂(OH)–SiH₃ with each etchant"], "structures_ang": {"the separate cluster": ["O 1.787 0.954 -0.810", "Ge 0.280 0.121 -0.129", "Si 0.754 -2.191 -0.544", "Si 0.159 0.656 2.212", "Si -1.613 0.937 -1.366", "H 1.730 1.917 -0.717", "H 2.006 -2.586 0.151", "H -0.370 -3.017 -0.034", "H 0.911 -2.425 -2.002", "H 1.381 0.179 2.909", "H 0.044 2.127 2.390", "H -1.032 0.000 2.812", "H -1.741 2.407 -1.185", "H -2.851 0.278 -0.875", "H -1.443 0.642 -2.812"], "the reactants' complex": ["O -0.322 -1.366 -0.413", "Ge -1.407 -0.223 0.556", "Si -1.730 -1.419 2.608", "Si -3.409 0.070 -0.739", "Si -0.206 1.838 0.861", "O 2.023 -1.788 0.844", "O 3.449 0.430 0.166", "O 0.215 -0.160 -2.799", "O 2.497 1.229 -2.263", "H -0.116 -0.966 -1.296", "H -2.556 -0.601 3.531", "H -0.411 -1.688 3.239", "H -2.416 -2.711 2.350", "H -4.351 0.964 -0.017", "H -4.063 -1.243 -0.975", "H -3.068 0.681 -2.050", "H -1.083 2.812 1.562", "H 1.015 1.615 1.678", "H 0.187 2.402 -0.455", "H 1.800 -1.821 1.787", "H 1.150 -1.658 0.382", "H 3.255 1.113 0.827", "H 2.933 -0.364 0.462", "H 1.038 0.368 -2.631", "H -0.485 0.497 -2.930", "H 3.205 1.047 -2.899", "H 2.858 0.940 -1.385"], "saddle 1": ["O -0.573 -2.211 -1.442", "Ge -1.079 -0.622 -0.686", "Si -0.779 -0.987 1.668", "Si -3.031 0.340 -1.706", "Si -0.800 2.646 0.664", "O 1.860 -2.894 -0.315", "O 2.614 -0.292 -0.598", "O 2.655 1.309 1.633", "O 0.369 0.444 -1.400", "H -0.645 -2.225 -2.410", "H -1.072 -2.416 1.950", "H -1.733 -0.121 2.398", "H 0.616 -0.671 2.042", "H -2.599 1.346 -2.703", "H -3.843 0.964 -0.637", "H -3.803 -0.740 -2.371", "H -0.743 4.104 0.247", "H -2.112 2.659 1.420", "H 0.147 2.718 1.859", "H 1.013 -2.779 -0.809", "H 2.374 -3.534 -0.829", "H 2.685 0.182 0.268", "H 2.461 -1.252 -0.400", "H 2.735 0.853 2.486", "H 1.777 1.733 1.667", "H 0.167 1.317 -0.912", "H 1.340 0.131 -1.085"], "the products' complex": ["O 0.875 -0.949 -0.586", "Ge 1.124 0.830 -0.184", "Si 2.555 1.816 -1.844", "Si -1.109 1.625 0.228", "Si -1.251 -0.984 -3.083", "O 2.106 0.862 1.340", "O 0.449 0.674 3.502", "O -1.296 -1.387 3.163", "O -0.914 -2.501 0.708", "H 1.677 -1.391 -0.906", "H 1.853 1.857 -3.150", "H 2.905 3.194 -1.418", "H 3.789 0.998 -1.962", "H -1.733 2.018 -1.060", "H -1.026 2.810 1.118", "H -1.914 0.561 0.872", "H -2.225 -0.988 -4.206", "H -0.429 0.245 -3.168", "H -2.000 -1.007 -1.804", "H 1.528 0.784 2.141", "H -0.390 -2.186 -3.193", "H -0.205 -0.063 3.386", "H -0.086 1.473 3.617", "H -1.163 -1.813 2.277", "H -1.140 -2.092 3.810", "H -1.725 -2.441 0.181", "H -0.254 -1.944 0.219"], "saddle 2": ["O -0.244 -2.283 -0.982", "Ge -0.617 -0.575 -0.329", "Si -0.334 -0.928 2.020", "Si -2.397 0.344 -1.637", "Si -1.456 2.303 1.238", "O 2.105 -3.292 -0.070", "O 3.089 -0.789 0.033", "O 0.922 2.756 -1.186", "O 1.001 0.181 -1.060", "H -0.320 -2.352 -1.947", "H -0.115 -2.378 2.274", "H -1.556 -0.485 2.727", "H 0.851 -0.165 2.474", "H -3.555 0.596 -0.751", "H -2.782 -0.643 -2.683", "H -1.932 1.588 -2.290", "H -1.737 3.752 0.862", "H -2.852 1.909 1.675", "H -0.837 2.548 2.604", "H 1.924 -3.716 0.782", "H 1.218 -3.004 -0.410", "H 3.179 -0.487 0.950", "H 2.816 -1.746 0.092", "H 0.580 3.074 -2.037", "H 0.143 2.757 -0.582", "H 1.869 -0.157 -0.613", "H 1.038 1.193 -1.154"], "intermediate 1": ["O -0.617 0.014 -1.159", "Ge 0.240 1.158 -0.048", "Si -1.200 1.974 1.705", "Si 1.712 2.464 -1.425", "Si -3.234 -1.159 0.551", "O 1.167 -1.561 -2.523", "O -0.116 -1.928 1.732", "O 1.410 -0.047 0.900", "O 3.080 -1.152 -0.670", "H -1.339 -0.467 -0.652", "H -0.642 3.268 2.170", "H -2.553 2.175 1.138", "H -1.213 0.994 2.813", "H 2.300 1.579 -2.456", "H 2.765 3.045 -0.560", "H 0.898 3.534 -2.048", "H -4.175 -0.258 -0.234", "H -3.776 -0.871 1.943", "H -3.943 -2.482 0.305", "H 0.859 -2.479 -2.544", "H 0.451 -1.055 -2.063", "H -0.308 -1.893 2.683", "H -0.972 -1.674 1.288", "H 0.861 -0.820 1.301", "H 2.137 -0.477 0.300", "H 3.746 -0.539 -1.019", "H 2.462 -1.344 -1.429"], "saddle 3": ["O -0.658 0.083 -1.340", "Ge 0.218 1.109 -0.111", "Si -1.315 2.126 1.450", "Si 1.840 2.304 -1.421", "Si -2.989 -1.481 0.992", "O 1.019 -1.687 -2.588", "O -0.099 -1.578 2.343", "O 1.189 -0.119 0.914", "O 2.837 -1.499 -0.581", "H -1.470 -0.332 -0.983", "H -1.032 3.582 1.471", "H -2.698 1.884 0.980", "H -1.094 1.544 2.793", "H 1.123 3.339 -2.204", "H 2.520 1.347 -2.326", "H 2.816 2.938 -0.503", "H -3.037 -0.914 -0.429", "H -4.178 -0.716 1.544", "H -3.681 -2.801 0.691", "H 1.277 -1.297 -3.437", "H 0.362 -1.055 -2.203", "H -0.156 -1.187 3.232", "H -1.082 -1.540 1.944", "H 0.567 -0.848 1.640", "H 1.862 -0.652 0.379", "H 3.596 -0.963 -0.858", "H 2.266 -1.587 -1.390"]}, "run_times": ["search by a learned potential (OrbMol-v2) plus a model of solvation (27 atoms): 894 s on 32 vCPUs (AMD EPYC).", "convergence of saddles, with the descents to their ends, by B3LYP-D4 in C-PCM water, in PySCF, 7 runs (27 atoms): 515 to 1,164 s each on 8 vCPUs (AMD EPYC, Intel Xeon).", "relaxation of the lowest candidates by B3LYP-D4 in C-PCM water, in PySCF, 3 runs (27 atoms): 370 to 565 s each on 8 vCPUs (AMD EPYC).", "vibrations by B3LYP-D4 in C-PCM water, in PySCF, 8 runs (13 to 27 atoms): 110 to 1,116 s each on 16 vCPUs (AMD EPYC, Intel Xeon).", "search by a learned potential (OrbMol-v2) plus a model of solvation, 3 runs (12 to 15 atoms): 30 to 287 s each on 16 vCPUs (AMD EPYC).", "relaxation of the lowest candidates by B3LYP-D4 in C-PCM water, in PySCF, 5 runs (3 to 15 atoms): 15 to 133 s each on 4 vCPUs (AMD EPYC).", "vibrations by B3LYP-D4 in C-PCM water, in PySCF, 3 runs (3 to 12 atoms): 7 to 235 s each on 4 vCPUs (AMD EPYC, Intel Xeon).", "search by a learned potential (OrbMol-v2) plus a model of solvation, 2 runs (3 to 5 atoms): 10 to 16 s each on 4 vCPUs (AMD EPYC).", "def2-TZVPD single points in PySCF, in four functionals in SMD water, and in ωB97M-V also in C-PCM and a vacuum, 11 runs (3 to 27 atoms): 18 to 1,108 s each on 4 vCPUs (AMD EPYC, Intel Xeon)."]}